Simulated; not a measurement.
{"subject": "A step of wet etching: the Si–Si bond of SiH(OSiH₃)(SiH₃)–SiH₃, attacked in water by H₂O₂ with HF, as an oxidant, with 3 further water molecules", "context": "The cluster is a free molecule that stands for one site of silicon's native oxide, with no lattice to hold it. The etchant is met in mixtures of HF and H₂O₂. Clusters and etchants are crossed systematically, so this needn't be a workable etch, and one step's rate isn't a film's etch rate.", "cluster_smiles": "[SiH3]O[SiH:1]([SiH3])[SiH3:2]", "etchant_smiles": "[OH:3][OH:4].F", "numbered_atoms": "1 is the centre, 2 leaves it, and 3 or an atom like it attacks, and parts from 4. Protons on N, O, S and halogens are free to move, so the names are of the starting forms.", "total_charge": 0, "method": {"search": "A learned potential (OrbMol-v2), with a correction for the solvent that we fitted to DFT, searched at random for the complexes, intermediates and saddles, with protons passing directly or by way of the other molecules. It kept only paths on which the named etchant breaks the named bond, though a water may bind the centre too, and which leave the cluster's other bonds whole. So an attack by another of the molecules, on another bond or on a capping group may be faster. Most of that search ran on a quicker network that we taught to copy the potential, which then refined the lowest. All structures are closed shells, so no path by way of radicals, or of the solid's own electrons and holes, was searched.", "structures_and_vibrations": "B3LYP-D4 in PySCF, in a C-PCM continuum of water with SMD's radii (but at least 2 Å for metals), then converged the lowest candidates, followed each saddle downhill to both its ends by relaxations in short steps, and gave the vibrations, by differences of its forces. Its basis is def2-SVP on H to F, and def2-TZVP on heavier atoms without the main groups' f functions, with diffuse functions on N, chalcogens and halogens. Every structure, vibration and energy here is from DFT or beyond. ", "energies": "Final energies are single points by PySCF, in the def2-TZVPD basis with density fitting, in SMD's continuum of water at 25 °C, with SMD18's radii for Br and I and at least 2 Å for each metal. Elements past Kr have def2's scalar-relativistic core potentials, and there is no other relativity, no spin–orbit coupling and no counterpoise correction. The second continuum is C-PCM, with 1.2 times the van der Waals radii (1.32 Å for H, and at least 2.4 Å for metals) and no surface tensions. The values in a vacuum are on the same structures. There most ions with two or more negative charges don't bind their last electrons, which only the basis holds in. CCSD(T) is a composite estimate of its basis limit in a vacuum, with ωB97M-V's solvation energy added: Hartree–Fock in quadruple zeta, MP2's correlation extrapolated from triple and quadruple zeta (both by PySCF), and Psi4's DLPNO-CCSD(T) less its local MP2 in triple zeta, with its normal cut-offs, but for a tight one on pairs and looser ones on triples. The bases are jun-cc-pV(n+d)Z for H, B to F and Al to Cl, cc-pwCVnZ for the d block, and aug-cc-pwCVnZ less its highest diffuse shell for the heavier p block, with core potentials from Cu on. The d block's outer cores and the heavier p block's d shells are correlated, and other cores are frozen. On 14 small reactions of ours, the local approximation was 0.014 eV (0.6% of their mean size) from canonical CCSD(T) on average, and at most 0.04 eV (3%), and bound every complex a little too weakly.", "charges_and_bond_orders": "Charges, Wiberg's bond orders (both in intrinsic atomic orbitals) and frontier levels are ωB97M-V's in SMD. Atoms are numbered by their lines in that point's own structure, and angles are in degrees.", "free_energies": "A free energy adds to each method's energy the zero-point and thermal terms of a rigid rotor and harmonic oscillator, with Grimme's free-rotor entropy for soft modes, at 1 mol/L. Each state is the lowest arrangement that was found for it, with no symmetry number or entropy of conformers, so values are for one bond. Changes of conformer and of hydrogen bonds, the moves of protons away from an intermediate's centre or within the reactants' and products' complexes, and a metal's uptake of water are all taken to be fast.", "barriers_and_rates": "The barrier is the largest rise in free energy along the path, from the separate reactants, their complex, or any intermediate that is reached before that rise's top. B3LYP-D4, with estimated thermal terms, judges which minima off the path are so reached. But where such a minimum seemed deep enough to raise the barrier, and its way in lay within about 30 kJ/mol of that top, ωB97M-V at 25 °C settles it for all methods. Every method's barrier is along the path that is lowest by ωB97M-V, which needn't be its own lowest. Rates are Eyring's, with no tunnelling or recrossing. The continuum is that of pure water at 25 °C at every temperature, which is a rough stand-in for a hot or concentrated bath, and its own entropy is counted in the energy. Bringing molecules together costs a gas's entropy here, so a barrier from the separate reactants probably grows too fast with temperature, by roughly 15 kJ/mol in 100 K, and these rates give no reliable activation energy."}, "known_errors": "These calculations missed their check against measurements, in every method. On 31 measured rates of molecules in water, ωB97M-V's barriers are 13 kJ/mol (17%) off on average, which is over a hundredfold in rate. It orders 49 of 53 clearly different pairs of molecules' rates rightly, but its differences are about as far off as the measured ones are large. Against 19 etch rates of Si, Ge and their compounds, each taken as one site's barrier, it's 27 kJ/mol (30%) off, and orders only 16 of 21 clear pairs rightly, so it doesn't predict selectivities. Its 22 activation energies are 30 kJ/mol (51%) too low on average. No molecule tested an oxidation, fluoride's attack on Si, or any bond of Si or Ge but Si–O, and nothing tested HfO₂, ZrO₂, a low-k film or any III–V compound but AlN. For Si–Si and Si–H bonds, ωB97M-V's barriers are 4 kJ/mol (5%) off on average against five etch rates of silicon, in baths with no oxidant. In our oxidations by peroxides, ωB97M-V is on average 14 kJ/mol (about 12% of the barrier) above CCSD(T) at 100 highest saddles whose O–O is over 1.7 Å, by up to 49, but on average level with it at 292 shorter ones. So a barrier with a long O–O is probably too high, and its choice between two mechanisms with unlike O–O lengths is unreliable. The products' complex is the lowest oxidised form that was found, which may lie further steps beyond the last saddle. In our own tests, three new searches in place of the one, with an earlier and less thorough way of following them up, moved 102 barriers by 4 kJ/mol (6%) on average, 13 of them by over 10, and by at most 26. Converging and vibrating the structures again in a triple-zeta basis on every atom moved 21 smaller cases' barriers by 1.2 kJ/mol (1.4%) on average, and by at most 4. The forces leave out the grid's response. Adding it, on a finer grid, moved 34 structures' free energies by 0.3 kJ/mol on average (0.4% of a typical barrier), and by at most 3.", "separate_reactants": {"about": "The zero of every level is the cluster alone at 1 mol/L, and the etchant together with its waters at 1 mol/L, each in the continuum. That leaves out the coming together of HF and H₂O₂ from a dilute bath, whose free energy is +10 kJ/mol by ωB97M-V at 1 mol/L, from three waters round each.", "cluster": {"centre": "Si3", "centre's_charge": 0.69, "centre's_neighbours": [{"atoms": "Si3–Si5", "group": "SiH₃, which leaves", "length_ang": 2.353, "bond_order": 0.96, "charge": 0.36}, {"atoms": "Si3–O2", "group": "O(Si)", "length_ang": 1.66, "bond_order": 0.72, "charge": -1.01, "hydrogen_bonds_accepted": 0, "angle_from_the_leaving_atom": 110}, {"atoms": "Si3–Si4", "group": "SiH₃", "length_ang": 2.354, "bond_order": 0.96, "charge": 0.35, "angle_from_the_leaving_atom": 111}, {"atoms": "Si3–H9", "group": "H", "length_ang": 1.487, "bond_order": 0.92, "charge": -0.14, "angle_from_the_leaving_atom": 110}], "highest_filled_eV": -9.36, "lowest_empty_eV": 0.817}, "etchant_with_its_waters": {"molecules": "H₂O₂ + HF + 3 H₂O", "highest_filled_eV": -10.851}}, "mechanism": "oxidation in several steps", "lowest_path_found": [{"point": "the reactants' complex", "molecules": "Si₄H₁₀O + H₂O₂ + HF + 3 H₂O", "free_energy_at_25_C_kJ_per_mol": {"ωB97M-V": 27.9, "PBE0-D3(BJ)": 28.3, "r²SCAN-D4": 28.3, "LC-ωPBE-D3(BJ)": 26.6, "ωB97M-V in C-PCM": 31.5}, "energy_without_thermal_terms_by_ωB97M-V_kJ_per_mol": -24.0, "centre": "Si3", "centre's_charge": 0.64, "centre's_neighbours": [{"atoms": "Si3–Si5", "group": "SiH₃, which leaves", "length_ang": 2.35, "bond_order": 0.98, "charge": 0.39}, {"atoms": "Si3–O2", "group": "O(Si)", "length_ang": 1.682, "bond_order": 0.69, "charge": -0.99, "hydrogen_bonds_accepted": 1, "angle_from_the_leaving_atom": 108}, {"atoms": "Si3–Si4", "group": "SiH₃", "length_ang": 2.351, "bond_order": 0.97, "charge": 0.37, "angle_from_the_leaving_atom": 117}, {"atoms": "Si3–H15", "group": "H", "length_ang": 1.492, "bond_order": 0.92, "charge": -0.14, "angle_from_the_leaving_atom": 108}]}, {"point": "saddle 1", "what": "Between the two ends of its descents, Si3–O7 forms, H23 moves from O7 to O11 and H29 moves from O11 to O9.", "unstable_mode_per_cm": "543i", "that_mode_mostly_changes": ["O11–H29", "O9–H29"], "free_energy_at_25_C_kJ_per_mol": {"ωB97M-V": 72.4, "PBE0-D3(BJ)": 69.9, "r²SCAN-D4": 63.8, "LC-ωPBE-D3(BJ)": 68.2, "ωB97M-V in C-PCM": 81.7}, "energy_without_thermal_terms_by_ωB97M-V_kJ_per_mol": 22.1, "note": "By ωB97M-V, with the thermal terms, it lies under a neighbouring minimum, and so is no barrier from that side.", "centre": "Si3", "centre's_charge": 0.66, "centre's_neighbours": [{"atoms": "Si3–Si5", "group": "SiH₃, which leaves", "length_ang": 2.354, "bond_order": 0.96, "charge": 0.34}, {"atoms": "Si3–O2", "group": "O(Si)", "length_ang": 1.776, "bond_order": 0.52, "charge": -1.02, "hydrogen_bonds_accepted": 1, "angle_from_the_leaving_atom": 93}, {"atoms": "Si3–Si4", "group": "SiH₃", "length_ang": 2.356, "bond_order": 0.96, "charge": 0.36, "angle_from_the_leaving_atom": 116}, {"atoms": "Si3–O7", "group": "O(O)", "length_ang": 2.087, "bond_order": 0.31, "charge": -0.46, "hydrogen_bonds_accepted": 2, "angle_from_the_leaving_atom": 90}, {"atoms": "Si3–H15", "group": "H", "length_ang": 1.484, "bond_order": 0.89, "charge": -0.15, "angle_from_the_leaving_atom": 123}], "other_changing_bonds": [{"atoms": "O7–H23", "length_ang": 1.588, "bond_order": 0.16}, {"atoms": "O9–H29", "length_ang": 1.214, "bond_order": 0.41}, {"atoms": "O11–H29", "length_ang": 1.205, "bond_order": 0.42}]}, {"point": "intermediate 1", "what": "an adduct", "molecules": "Si₄H₁₁O₃⁻ + HF + H₃O⁺ + 2 H₂O", "free_energy_at_25_C_kJ_per_mol": {"ωB97M-V": 74.6, "PBE0-D3(BJ)": 73.8, "r²SCAN-D4": 67.9, "LC-ωPBE-D3(BJ)": 71.3, "ωB97M-V in C-PCM": 84.9}, "energy_without_thermal_terms_by_ωB97M-V_kJ_per_mol": 17.9, "centre": "Si3", "centre's_charge": 0.66, "centre's_neighbours": [{"atoms": "Si3–Si5", "group": "SiH₃, which leaves", "length_ang": 2.363, "bond_order": 0.95, "charge": 0.33}, {"atoms": "Si3–O2", "group": "O(Si)", "length_ang": 1.791, "bond_order": 0.51, "charge": -1.02, "hydrogen_bonds_accepted": 1, "angle_from_the_leaving_atom": 95}, {"atoms": "Si3–Si4", "group": "SiH₃", "length_ang": 2.351, "bond_order": 0.96, "charge": 0.36, "angle_from_the_leaving_atom": 117}, {"atoms": "Si3–O7", "group": "O(O)", "length_ang": 2.049, "bond_order": 0.33, "charge": -0.46, "hydrogen_bonds_accepted": 2, "angle_from_the_leaving_atom": 88}, {"atoms": "Si3–H15", "group": "H", "length_ang": 1.484, "bond_order": 0.89, "charge": -0.15, "angle_from_the_leaving_atom": 123}]}, {"point": "saddle 2", "what": "Between the two ends of its descents, Si5–O7 forms, Si3–Si5 breaks, O6–O7 breaks, H25 moves from O9 to F8 and H27 moves from O10 to O6.", "unstable_mode_per_cm": "512i", "that_mode_mostly_changes": ["O6–O7", "Si5–O7"], "free_energy_at_25_C_kJ_per_mol": {"ωB97M-V": 107.4, "PBE0-D3(BJ)": 93.8, "r²SCAN-D4": 60.1, "LC-ωPBE-D3(BJ)": 126.0, "ωB97M-V in C-PCM": 116.4}, "energy_without_thermal_terms_by_ωB97M-V_kJ_per_mol": 58.8, "centre": "Si3", "centre's_charge": 0.87, "centre's_neighbours": [{"atoms": "Si3–Si5", "group": "SiH₃, which leaves", "length_ang": 2.436, "bond_order": 0.73, "charge": 0.33}, {"atoms": "Si3–O2", "group": "O(Si)", "length_ang": 1.696, "bond_order": 0.64, "charge": -1.02, "hydrogen_bonds_accepted": 0, "angle_from_the_leaving_atom": 132}, {"atoms": "Si3–Si4", "group": "SiH₃", "length_ang": 2.349, "bond_order": 0.93, "charge": 0.32, "angle_from_the_leaving_atom": 114}, {"atoms": "Si3–O7", "group": "O(O)", "length_ang": 1.775, "bond_order": 0.51, "charge": -0.55, "hydrogen_bonds_accepted": 1, "angle_from_the_leaving_atom": 75}, {"atoms": "Si3–H15", "group": "H", "length_ang": 1.55, "bond_order": 0.72, "charge": -0.26, "angle_from_the_leaving_atom": 83}], "other_changing_bonds": [{"atoms": "Si5–O7", "length_ang": 2.615, "bond_order": 0.15}, {"atoms": "O6–O7", "length_ang": 1.628, "bond_order": 0.79}, {"atoms": "O6–H27", "length_ang": 1.466, "bond_order": 0.22}, {"atoms": "F8–H25", "length_ang": 1.061, "bond_order": 0.49}, {"atoms": "O9–H25", "length_ang": 1.317, "bond_order": 0.33}, {"atoms": "O10–H27", "length_ang": 1.049, "bond_order": 0.61}]}, {"point": "the products' complex", "molecules": "Si₄H₁₀O₂ + HF + 4 H₂O", "free_energy_at_25_C_kJ_per_mol": {"ωB97M-V": -504.0, "PBE0-D3(BJ)": -482.6, "r²SCAN-D4": -493.0, "LC-ωPBE-D3(BJ)": -496.8, "ωB97M-V in C-PCM": -503.5}, "energy_without_thermal_terms_by_ωB97M-V_kJ_per_mol": -560.8, "centre": "Si3", "centre's_charge": 1.19, "centre's_neighbours": [{"atoms": "Si3–Si5", "group": "SiH₃(O), which leaves", "length_ang": 3.114, "bond_order": 0, "charge": 1.01}, {"atoms": "Si3–O2", "group": "O(Si)", "length_ang": 1.65, "bond_order": 0.72, "charge": -1.0, "hydrogen_bonds_accepted": 1}, {"atoms": "Si3–Si4", "group": "SiH₃", "length_ang": 2.351, "bond_order": 0.93, "charge": 0.33}, {"atoms": "Si3–O7", "group": "O(Si)", "length_ang": 1.656, "bond_order": 0.71, "charge": -1.0, "hydrogen_bonds_accepted": 1}, {"atoms": "Si3–H15", "group": "H", "length_ang": 1.476, "bond_order": 0.89, "charge": -0.16}], "imaginary_modes_counted_as_real_per_cm": ["10i"]}], "barrier": {"at_25_C_kJ_per_mol": {"ωB97M-V": 107.4, "PBE0-D3(BJ)": 93.8, "r²SCAN-D4": 67.9, "LC-ωPBE-D3(BJ)": 126.0, "ωB97M-V in C-PCM": 116.4}, "range_over_the_methods_kJ_per_mol": 58.1, "that_range_as_percent_of_ωB97M-V's_barrier": 54, "by_ωB97M-V_it_runs": "from the separate reactants to saddle 2", "its_parts_by_ωB97M-V_kJ_per_mol": {"energy_in_a_vacuum": 83.6, "the_continuum": -24.8, "zero_point_energy": -5.5, "thermal_enthalpy": 0.0, "minus_T_times_entropy": 54.0}, "the_same_rise_by_the_structures'_B3LYP-D4_kJ_per_mol": 102.2}, "rates": [{"celsius": 25, "barrier_by_ωB97M-V_kJ_per_mol": 107.4, "log10_of_the_rate_per_second_with_1_mol_per_L_of_etchant_with_its_parts_together": {"ωB97M-V": -6.0, "PBE0-D3(BJ)": -3.6, "r²SCAN-D4": 0.9, "LC-ωPBE-D3(BJ)": -9.3, "ωB97M-V in C-PCM": -7.6}}, {"celsius": 80, "barrier_by_ωB97M-V_kJ_per_mol": 117.8, "log10_of_the_rate_per_second_with_1_mol_per_L_of_etchant_with_its_parts_together": {"ωB97M-V": -4.6, "PBE0-D3(BJ)": -2.6, "r²SCAN-D4": 1.3, "LC-ωPBE-D3(BJ)": -7.3, "ωB97M-V in C-PCM": -5.9}}], "another_path": {"mechanism": "oxidation in one step", "points": ["the reactants' complex", {"point": "saddle 3", "what": "Between the two ends of its descents, Si3–O7 forms, Si5–O7 forms, Si3–Si5 breaks, O6–O7 breaks, H23 moves from O7 to O9, H24 moves from F8 to O10, H25 moves from O9 to F8 and H27 moves from O10 to O6.", "unstable_mode_per_cm": "514i", "that_mode_mostly_changes": ["O6–O7", "Si5–O7"], "free_energy_at_25_C_kJ_per_mol": {"ωB97M-V": 108.1, "PBE0-D3(BJ)": 94.1, "r²SCAN-D4": 60.3, "LC-ωPBE-D3(BJ)": 126.2, "ωB97M-V in C-PCM": 117.2}, "energy_without_thermal_terms_by_ωB97M-V_kJ_per_mol": 58.9, "centre": "Si3", "centre's_charge": 0.87, "centre's_neighbours": [{"atoms": "Si3–Si5", "group": "SiH₃, which leaves", "length_ang": 2.436, "bond_order": 0.73, "charge": 0.33}, {"atoms": "Si3–O2", "group": "O(Si)", "length_ang": 1.696, "bond_order": 0.64, "charge": -1.02, "hydrogen_bonds_accepted": 0, "angle_from_the_leaving_atom": 132}, {"atoms": "Si3–Si4", "group": "SiH₃", "length_ang": 2.349, "bond_order": 0.93, "charge": 0.32, "angle_from_the_leaving_atom": 114}, {"atoms": "Si3–O7", "group": "O(O)", "length_ang": 1.775, "bond_order": 0.51, "charge": -0.55, "hydrogen_bonds_accepted": 1, "angle_from_the_leaving_atom": 75}, {"atoms": "Si3–H15", "group": "H", "length_ang": 1.55, "bond_order": 0.72, "charge": -0.27, "angle_from_the_leaving_atom": 83}], "other_changing_bonds": [{"atoms": "Si5–O7", "length_ang": 2.613, "bond_order": 0.15}, {"atoms": "O6–O7", "length_ang": 1.629, "bond_order": 0.79}, {"atoms": "O6–H27", "length_ang": 1.467, "bond_order": 0.22}, {"atoms": "F8–H25", "length_ang": 1.061, "bond_order": 0.49}, {"atoms": "O9–H25", "length_ang": 1.315, "bond_order": 0.33}, {"atoms": "O10–H27", "length_ang": 1.048, "bond_order": 0.61}]}, "the products' complex"], "barrier_at_25_C_kJ_per_mol": {"ωB97M-V": 108.1, "PBE0-D3(BJ)": 94.1, "r²SCAN-D4": 60.3, "LC-ωPBE-D3(BJ)": 126.2, "ωB97M-V in C-PCM": 117.2}}, "net_reaction": {"about": "That bond's reaction with the neutral reagent, between separate molecules in the continuum with no explicit water, each at 1 mol/L but for water, which is pure. The path's own products may differ from these, as by taking up water. Against eight measured equilibria, ωB97M-V's net reactions are 28 kJ/mol (109%) too favourable for the four in which HF replaces a borate's OH, and 6 (47%) off on average for the rest.", "smiles": "OO + [SiH3]O[SiH]([SiH3])[SiH3] >> O + [SiH3]O[SiH]([SiH3])O[SiH3]", "free_energy_at_25_C_kJ_per_mol": {"ωB97M-V": -528.1, "PBE0-D3(BJ)": -501.1, "r²SCAN-D4": -515.2, "LC-ωPBE-D3(BJ)": -516.8, "CCSD(T)": -537.2, "ωB97M-V in C-PCM": -530.3}, "energy_without_thermal_terms_by_ωB97M-V_kJ_per_mol": -543.8}, "other_saddles_or_held_points": {"about": "These are the structures' own B3LYP-D4 energies, with no thermal terms, above the reactants' complex. None is on the paths above.", "list": [{"between": ["the reactants' complex", "an adduct"], "is_a_saddle": true, "energy_kJ_per_mol": 41.7, "changing_bonds_ang": ["Si–F 1.88", "F–H 1.95", "O–H 1.06", "O–H 1.44"]}]}, "starts_in_the_search": 8065, "series": ["SiH–SiH₃, with SiH₃ or OSiH₃ on the centre, in which what changes is the number of OSiH₃ groups on the centre", "SiH(OSiH₃)(SiH₃)–SiH₃ with each etchant"], "structures_ang": {"the separate cluster": ["Si -1.988 0.115 1.607", "O -0.361 0.259 1.408", "Si 0.910 0.146 0.347", "Si 0.977 -1.999 -0.621", "Si 0.717 1.803 -1.314", "H -2.421 -1.257 1.243", "H -2.692 1.095 0.742", "H -2.300 0.384 3.029", "H 2.152 0.371 1.133", "H 2.162 -2.101 -1.514", "H 1.068 -3.056 0.421", "H -0.248 -2.240 -1.430", "H 0.690 3.165 -0.717", "H -0.537 1.604 -2.089", "H 1.871 1.711 -2.247"], "the reactants' complex": ["Si 2.917 0.569 1.648", "O 1.282 0.337 1.453", "Si -0.106 1.278 1.586", "Si -0.467 2.390 -0.453", "Si -1.838 -0.111 2.355", "O 2.644 -1.494 -1.870", "O 2.186 -0.149 -2.123", "F -0.053 -0.753 -3.497", "O -3.073 0.185 -0.797", "O 0.807 -2.023 0.074", "O -1.253 -1.631 -1.648", "H 3.407 1.551 0.653", "H 3.179 1.075 3.016", "H 3.568 -0.743 1.445", "H 0.153 2.314 2.628", "H -0.543 1.450 -1.595", "H -1.723 3.182 -0.377", "H 0.664 3.328 -0.693", "H -3.111 0.654 2.403", "H -2.009 -1.312 1.502", "H -1.508 -0.562 3.735", "H -3.884 -0.234 -0.469", "H 1.396 -0.297 -2.698", "H 2.050 -1.783 -1.130", "H -0.579 -1.777 -0.936", "H -3.365 0.735 -1.541", "H 0.835 -2.813 0.636", "H 0.951 -1.258 0.673", "H -0.615 -1.137 -2.675", "H -1.910 -0.968 -1.304"], "saddle 1": ["Si 0.922 -3.093 -1.383", "O 0.907 -1.607 -0.690", "Si -0.072 -0.126 -0.681", "Si -0.947 -0.156 -2.868", "Si -1.496 -0.951 1.002", "O -2.324 1.888 -0.668", "O -0.900 1.774 -0.440", "F 0.069 3.578 -1.751", "O 1.296 0.868 2.952", "O 2.422 -1.055 1.561", "O -0.108 2.543 1.919", "H -0.432 -3.458 -1.876", "H 1.867 -3.136 -2.528", "H 1.354 -4.093 -0.374", "H 1.093 0.746 -0.391", "H -2.355 -0.640 -2.884", "H -0.167 -1.084 -3.735", "H -0.926 1.186 -3.509", "H -2.248 -2.118 0.460", "H -2.497 0.014 1.541", "H -0.700 -1.455 2.155", "H -2.697 1.784 0.226", "H -0.457 2.279 0.999", "H -0.335 2.817 -1.222", "H 0.763 0.405 3.620", "H 1.701 0.152 2.360", "H 1.954 -1.319 0.733", "H 3.310 -0.790 1.277", "H 0.598 1.689 2.391", "H 0.408 3.358 1.801"], "intermediate 1": ["Si 0.976 -3.038 -1.184", "O 1.045 -1.464 -0.724", "Si -0.069 -0.061 -0.711", "Si -0.760 -0.131 -2.957", "Si -1.541 -0.962 0.903", "O -2.483 1.637 -0.525", "O -1.039 1.730 -0.482", "F -0.481 3.576 -1.939", "O 1.290 0.682 2.998", "O 2.511 -0.924 1.498", "O -0.107 2.480 1.948", "H -0.427 -3.530 -1.182", "H 1.535 -3.219 -2.549", "H 1.773 -3.850 -0.231", "H 1.033 0.874 -0.373", "H -2.141 0.380 -3.164", "H -0.714 -1.524 -3.486", "H 0.149 0.685 -3.812", "H -2.760 -1.544 0.276", "H -1.992 0.015 1.930", "H -0.867 -2.080 1.624", "H -2.743 2.040 0.321", "H -0.477 2.250 1.053", "H -0.713 2.794 -1.330", "H 0.700 0.153 3.563", "H 1.777 0.028 2.330", "H 2.034 -1.153 0.656", "H 3.361 -0.547 1.223", "H 0.710 1.418 2.511", "H 0.421 3.283 1.815"], "saddle 2": ["Si 1.003 2.362 -0.692", "O 0.581 0.803 -0.393", "Si 0.345 -0.489 -1.467", "Si 2.246 -1.836 -1.768", "Si -1.616 -1.284 -2.672", "O 0.126 -1.609 1.182", "O -0.570 -1.441 -0.280", "F -2.239 1.629 1.717", "O -2.868 -0.288 0.462", "O -0.284 0.292 2.774", "O 1.955 1.525 3.056", "H -0.018 3.045 -1.527", "H 1.102 3.060 0.613", "H 2.315 2.452 -1.383", "H 0.530 0.391 -2.729", "H 3.502 -1.058 -1.556", "H 2.323 -3.032 -0.881", "H 2.292 -2.333 -3.175", "H -1.037 -1.706 -3.983", "H -2.514 -2.384 -2.221", "H -2.482 -0.099 -2.943", "H -0.322 -2.424 1.469", "H -2.019 -0.756 0.212", "H -0.989 0.900 2.411", "H -2.556 0.787 1.155", "H -3.373 -0.913 1.009", "H -0.144 -0.487 2.087", "H 0.592 0.812 2.875", "H 1.947 2.411 2.657", "H 2.174 1.671 3.991"], "the products' complex": ["Si 2.923 -0.278 -1.056", "O 1.274 -0.432 -1.177", "Si 0.005 -1.389 -0.732", "Si 0.616 -3.657 -0.815", "Si 0.152 -0.994 2.353", "O 0.083 2.221 -1.609", "O -0.458 -0.977 0.804", "F -1.935 2.432 2.213", "O -2.764 0.718 0.763", "O 0.504 2.889 1.029", "O -2.606 1.818 -1.655", "H 3.552 -1.603 -1.272", "H 3.267 0.229 0.293", "H 3.356 0.681 -2.094", "H -1.129 -1.032 -1.606", "H -0.523 -4.496 -0.359", "H 0.971 -4.030 -2.209", "H 1.786 -3.905 0.066", "H 0.836 -2.287 2.588", "H 1.113 0.122 2.511", "H -0.992 -0.828 3.275", "H 0.501 1.345 -1.685", "H -2.069 0.029 0.758", "H -0.337 2.734 1.511", "H -2.755 1.098 -0.166", "H -2.314 1.687 1.590", "H 1.134 2.267 1.425", "H 0.244 2.476 -0.667", "H -1.623 1.963 -1.709", "H -2.811 1.194 -2.368"], "saddle 3": ["Si 0.965 2.388 -0.585", "O 0.554 0.820 -0.319", "Si 0.352 -0.460 -1.412", "Si 2.257 -1.813 -1.660", "Si -1.581 -1.218 -2.686", "O 0.045 -1.633 1.208", "O -0.607 -1.423 -0.270", "F -2.245 1.641 1.797", "O -2.882 -0.196 0.432", "O -0.315 0.255 2.829", "O 1.937 1.470 3.111", "H -0.016 3.056 -1.478", "H 0.974 3.082 0.725", "H 2.314 2.502 -1.196", "H 0.589 0.430 -2.659", "H 2.293 -3.027 -0.797", "H 2.362 -2.279 -3.074", "H 3.506 -1.045 -1.378", "H -0.966 -1.644 -3.979", "H -2.512 -2.304 -2.270", "H -2.416 -0.017 -2.980", "H -0.436 -2.438 1.470", "H -2.045 -0.693 0.199", "H -1.013 0.879 2.477", "H -2.563 0.833 1.186", "H -3.444 -0.820 0.920", "H -0.201 -0.519 2.130", "H 0.573 0.756 2.911", "H 2.630 1.040 2.584", "H 1.893 2.377 2.765"]}, "run_times": ["search by a learned potential (OrbMol-v2) plus a model of solvation (30 atoms): 569 s on 32 vCPUs (AMD EPYC).", "convergence of saddles, with the descents to their ends, by B3LYP-D4 in C-PCM water, in PySCF, 8 runs (30 atoms): 66 to 2,424 s each on 16 vCPUs (AMD EPYC, Intel Xeon).", "relaxation of the lowest candidates by B3LYP-D4 in C-PCM water, in PySCF, 3 runs (30 atoms): 544 to 833 s each on 16 vCPUs (AMD EPYC, Intel Xeon).", "vibrations by B3LYP-D4 in C-PCM water, in PySCF, 6 runs (30 atoms): 527 to 928 s each on 32 vCPUs (AMD EPYC, Intel Xeon).", "def2-TZVPD single points in PySCF, in four functionals in SMD water, and in ωB97M-V also in C-PCM and a vacuum, 7 runs (30 atoms): 571 to 985 s each on 8 vCPUs (AMD EPYC, Intel Xeon).", "search by a learned potential (OrbMol-v2) plus a model of solvation, 3 runs (15 to 16 atoms): 148 to 381 s each on 16 vCPUs (AMD EPYC).", "relaxation of the lowest candidates by B3LYP-D4 in C-PCM water, in PySCF, 5 runs (3 to 16 atoms): 17 to 212 s each on 4 vCPUs (AMD EPYC).", "vibrations by B3LYP-D4 in C-PCM water, in PySCF, 2 runs (15 to 16 atoms): 169 to 179 s each on 16 vCPUs (AMD EPYC, Intel Xeon).", "vibrations by B3LYP-D4 in C-PCM water, in PySCF, 3 runs (3 to 15 atoms): 7 to 336 s each on 4 vCPUs (AMD EPYC).", "search by a learned potential (OrbMol-v2) plus a model of solvation, 2 runs (3 to 4 atoms): 10 to 60 s each on 4 vCPUs (AMD EPYC).", "def2-TZVPD single points in PySCF, in four functionals in SMD water, and in ωB97M-V also in C-PCM and a vacuum, 5 runs (3 to 16 atoms): 18 to 184 s each on 4 vCPUs (AMD EPYC)."]}